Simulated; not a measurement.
{"formula": "CaCrO4", "space_group": "I4_1/amd", "property": "band gap", "method": {"name": "HSE06, without phonons or spin–orbit coupling, but for the values that name the coupling", "program": "dft", "known_error": "We have no test on chromates, and in our tests on 35 oxides of other early transition metals with wide gaps, HSE06 lay 1.0 eV above the measured edge of absorption on average."}, "notes": ["The chromate ion also absorbs light below this gap, by an excitation within the ion, so the gap is no edge of absorption."], "values": {"band_gap_eV": 3.7, "gap_type": "direct", "valence_top_at": "Γ", "conduction_bottom_at": "Γ", "least_direct_gap_eV": 3.7, "band_gap_with_spin_orbit_eV": 3.7}, "structure": {"origin_choice": 2, "cell": {"a": 7.23, "c": 6.254}, "sites": [["Ca", "4a", 0, 0.75, 0.125], ["Cr", "4b", 0, 0.25, 0.375], ["O", "16h", 0, 0.0702, 0.2154]], "relaxed_in": "r²SCAN", "starting_structure": "a measured one from the Crystallography Open Database"}, "ground_state": {"method": "r²SCAN", "program": "dft", "energy_above_hull_meV_per_atom": 0, "band_gap_eV": 2.6, "magnetic_order": "none"}, "notes_on_the_results": {"notes": ["Spin–orbit coupling doesn't change the gap in r²SCAN on this structure, and so is taken not to change HSE06's."]}, "run_times": {"this_property": ["HSE06 single point (12 atoms, 4×4×4 k-mesh): 14 s on 16 vCPUs (AMD EPYC).", "r²SCAN+SOC single point with band energies (12 atoms, 4×4×4 k-mesh, with a search for the band edges): 40 s on 16 vCPUs (AMD EPYC).", "Together these used 14 vCPU-minutes.", "Of these, the runs added for a study of the band edges with spin–orbit coupling used 11 vCPU-minutes."]}}